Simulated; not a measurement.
{"material": "amorphous Ta₄₈Ti₃₁Ni₂₁", "nominal_atomic_percent": {"Ni": 21.0, "Ta": 48.0, "Ti": 31.0}, "how_its_cells_were_made": "The learned potential PET-MAD-S 1.6 cooled 6 melts of about 100 atoms (starting temperature 2200 to 2300 K) at 17 to 55 K/ps, with its pressure corrected to DFT's, to 45% of their starting temperature, and then to 300 K in a few ps. VASP, in r²SCAN at one k-point, without spin, then relaxed each glass's atoms and volume at 0 K. So fast a quench leaves more disorder than a real glass has, and the composition may really crystallise or unmix.", "cell": "Number 1 of 6. One cell's values scatter about the glass's.", "atoms_in_the_cell": {"Ni": 21, "Ta": 48, "Ti": 31}, "structure": {"method": "A learned potential's quench, relaxed in r²SCAN by VASP.", "cubic_cell_side_angstrom": 11.784, "positions_angstrom": {"Ni": [[7.55, 1.06, 9.64], [4.25, 10.21, 3.19], [8.8, 1.16, 7.55], [8.08, 10.36, 7.12], [6.46, 4.35, 1.18], [7.68, 7.82, 7.6], [2.78, 3.34, 2.37], [3.96, 1.04, 2.92], [10.89, 4.0, 11.31], [7.11, 4.4, 4.6], [9.27, 3.44, 1.4], [5.64, 9.29, 7.61], [0.61, 2.18, 11.06], [1.97, 10.25, 4.35], [0.62, 3.17, 4.85], [5.63, 1.85, 1.15], [3.79, 5.06, 4.05], [7.77, 7.71, 3.89], [5.8, 6.05, 3.15], [11.14, 8.13, 6.39], [9.92, 0.04, 9.67]], "Ta": [[3.83, 11.6, 5.25], [3.13, 8.73, 8.99], [2.82, 6.31, 5.94], [8.75, 5.24, 11.33], [11.19, 6.94, 10.82], [6.47, 11.68, 2.88], [3.38, 4.15, 9.14], [1.81, 3.75, 6.99], [2.6, 1.53, 0.76], [4.02, 8.67, 0.32], [1.51, 4.62, 0.26], [4.87, 1.36, 10.17], [8.17, 5.57, 2.6], [6.36, 6.81, 0.44], [6.34, 9.94, 5.12], [8.38, 7.7, 10.13], [6.19, 0.14, 7.5], [1.33, 5.28, 3.31], [5.92, 1.63, 5.13], [1.2, 0.7, 3.31], [10.0, 6.2, 8.35], [10.23, 4.16, 3.97], [4.62, 6.36, 7.94], [10.62, 1.5, 5.04], [5.07, 4.27, 6.18], [3.07, 2.61, 4.74], [0.21, 0.01, 0.56], [10.51, 11.2, 7.1], [1.23, 9.66, 6.92], [4.81, 11.31, 0.82], [0.01, 5.8, 5.95], [10.41, 7.24, 3.68], [3.55, 7.72, 3.43], [10.41, 3.75, 6.93], [9.94, 0.56, 2.37], [0.32, 4.37, 9.21], [8.38, 0.0, 4.97], [8.71, 9.86, 2.82], [10.92, 5.56, 1.53], [11.37, 9.32, 1.95], [6.05, 5.03, 10.13], [1.27, 0.76, 6.45], [8.86, 5.95, 5.65], [1.1, 9.08, 11.03], [5.4, 10.51, 10.0], [3.83, 5.78, 1.54], [9.06, 7.72, 1.05], [3.97, 1.91, 7.3]], "Ti": [[9.94, 10.01, 11.39], [8.97, 3.24, 9.18], [7.91, 2.43, 3.03], [6.01, 8.6, 2.56], [8.06, 2.88, 6.08], [7.71, 0.2, 0.22], [3.13, 6.47, 10.62], [1.51, 7.31, 1.35], [9.02, 8.82, 5.67], [7.26, 2.77, 11.44], [5.75, 7.89, 9.71], [5.92, 6.99, 5.46], [10.59, 8.92, 8.74], [7.04, 9.53, 0.22], [11.31, 1.81, 8.58], [9.94, 1.75, 11.4], [2.23, 10.23, 1.82], [11.13, 10.5, 4.53], [1.25, 6.87, 8.36], [5.24, 3.41, 3.03], [4.27, 3.63, 11.75], [3.35, 11.21, 8.08], [6.29, 2.93, 8.31], [2.76, 11.13, 10.9], [2.16, 1.82, 9.38], [1.12, 8.05, 4.43], [7.44, 5.31, 7.77], [0.55, 11.12, 9.25], [8.04, 10.34, 9.38], [11.71, 2.75, 1.91], [3.83, 8.91, 6.02]]}}, "density": {"method": "The volume that VASP's r²SCAN gave after the learned potential's quench.", "known_error": "Against 31 measured amorphous metals it was 3% high on average, and its root-mean-square error in a change was 9%.", "g_per_cm3": 11.6}, "resistivity": {"method": "Calculated by the Kubo–Greenwood formula, in r²SCAN without spin, by our plane-wave PAW DFT code, at 500 eV on a shifted 3×3×3 mesh. The formula's delta function is broadened to a half-width of 0.1 eV at 1/e of its height. The conductivity is averaged over the axes. The structure is VASP's relaxed one, with no thermal motion, so the temperature enters only by the Fermi function. Spin–orbit coupling, localisation beyond the cell, and a real sample's impurities, voids and surfaces are left out.", "known_error": "It narrowly missed our bar on 93 measured amorphous metals with under 40% of Mn, Fe and Co. It was about 10% low on average, and the root-mean-square error of the logarithm was 26% (32% among films), against 53% for one constant. By a split made afterwards, the 71 that are based on transition metals give 21% against 28%, with 83% of clearly different pairs in the right order, where our bar is 85%. All ten that measure over 300 µΩ cm came out at 0.4 to 0.7 of that. Only one of the 93 held nitrogen, and none was a boride or phosphide of an early transition metal.", "at_300_k_microohm_cm": 152.0, "at_other_broadenings_microohm_cm": {"0.05 eV": 156.0, "0.2 eV": 149.0, "0.4 eV": 144.0}, "notes_on_the_results": {"cautions": ["Among the checked alloys that were calculated at 100 to 200 µΩ cm, one constant did as well as this method (22%), so a small difference from another such alloy may not be real."]}}, "density_of_states": {"method": "Our sums over the same levels, in r²SCAN without spin, by our plane-wave PAW DFT code, each broadened by exp(−x²/s²) with s = 0.15 eV, and counting both spins.", "known_error": "It wasn't checked against measurements. A measured Sommerfeld coefficient is larger than the bare one, by the electrons' coupling to vibrations and spins.", "at_the_fermi_level_per_ev_and_atom": 0.97}, "run_times": ["r²SCAN ground state and Kubo–Greenwood sums in our DFT code (100 atoms): 381 s on 16 vCPUs (AMD EPYC)."]}